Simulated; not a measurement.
{"material": "an amorphous solid of 10.6% BaO, 42.3% Bi₂O₃, 47.1% SiO₂ by moles", "nominal_atomic_percent": {"Ba": 2.82, "Bi": 22.64, "O": 61.95, "Si": 12.59}, "how_its_cells_were_made": "The learned potential PET-MAD-S 1.6 cooled 6 melts of about 99 atoms (starting temperature 3600 to 4300 K) at 78 to 95 K/ps, with its pressure corrected to DFT's, to 45% of their starting temperature, and then to 300 K in a few ps. VASP, in r²SCAN+rVV10 without spin, then relaxed each glass's atoms and volume at 0 K. Springs kept the hot anions from pairing. So fast a quench leaves more disorder than a real glass has, and the composition may really crystallise or unmix.", "cell": "Number 2 of 6. One cell's values scatter about the glass's.", "atoms_in_the_cell": {"Ba": 3, "Bi": 22, "O": 62, "Si": 13}, "structure": {"method": "A learned potential's quench, last relaxed in r²SCAN+rVV10 by our DFT code.", "cubic_cell_side_angstrom": 11.771, "positions_angstrom": {"Ba": [[8.23, 8.26, 6.11], [6.78, 6.44, 11.15], [0.4, 9.82, 8.11]], "Bi": [[1.43, 4.58, 7.35], [7.11, 0.08, 6.15], [1.43, 2.38, 1.87], [3.13, 5.79, 2.21], [3.91, 7.35, 5.47], [2.45, 4.55, 10.77], [10.41, 1.3, 6.55], [2.96, 8.45, 11.25], [7.43, 11.21, 0.31], [0.4, 9.86, 4.33], [5.24, 3.27, 0.75], [3.29, 1.31, 8.31], [5.37, 9.51, 2.99], [10.56, 4.93, 0.39], [3.88, 2.84, 4.66], [6.31, 5.81, 3.6], [5.62, 9.61, 8.76], [9.57, 2.18, 2.8], [11.61, 2.15, 9.82], [10.73, 8.34, 0.41], [5.95, 4.6, 7.18], [10.4, 6.38, 8.65]], "O": [[11.36, 0.65, 8.34], [9.01, 7.18, 1.19], [0.53, 3.77, 0.02], [7.28, 3.98, 11.73], [6.66, 9.95, 7.08], [6.73, 8.56, 1.3], [10.0, 6.28, 6.34], [8.45, 0.24, 2.35], [3.33, 1.17, 1.94], [5.09, 5.39, 1.31], [6.95, 4.18, 5.3], [0.8, 6.64, 6.77], [4.42, 3.59, 10.65], [2.13, 9.31, 5.93], [10.38, 11.06, 3.97], [11.72, 6.29, 4.27], [9.92, 3.1, 7.68], [1.85, 2.83, 9.08], [4.27, 4.81, 4.03], [10.45, 4.32, 2.72], [2.95, 3.81, 1.17], [7.49, 10.67, 9.77], [4.39, 3.28, 6.67], [7.71, 7.61, 3.57], [7.11, 1.43, 11.51], [7.74, 3.24, 2.96], [8.34, 1.82, 5.02], [3.91, 11.01, 7.27], [5.46, 11.43, 1.14], [1.17, 1.58, 4.04], [11.76, 6.19, 1.69], [2.37, 6.64, 0.23], [8.89, 2.72, 10.0], [2.99, 11.58, 4.88], [3.19, 11.41, 11.58], [7.22, 3.07, 7.95], [2.07, 11.59, 9.27], [9.02, 9.49, 2.37], [4.69, 7.48, 3.26], [4.48, 7.08, 10.04], [1.1, 9.88, 11.04], [10.89, 6.76, 10.86], [9.44, 2.46, 0.68], [0.12, 4.86, 8.92], [3.48, 10.14, 2.12], [7.29, 8.21, 9.24], [8.94, 11.71, 7.04], [5.78, 2.0, 4.32], [5.9, 6.62, 5.6], [2.07, 1.64, 6.57], [4.56, 9.43, 5.17], [4.38, 7.9, 7.58], [0.53, 11.4, 5.77], [2.24, 7.99, 9.26], [1.29, 4.31, 3.18], [11.1, 8.53, 5.55], [3.12, 5.62, 8.18], [7.78, 10.54, 4.51], [0.78, 0.83, 11.36], [9.62, 9.12, 8.44], [8.66, 5.12, 8.94], [9.17, 9.24, 11.05]], "Si": [[11.35, 6.9, 5.72], [8.65, 3.51, 8.57], [8.49, 9.34, 9.56], [11.74, 5.25, 3.03], [1.67, 0.73, 5.28], [3.84, 11.54, 1.3], [1.72, 11.39, 10.84], [7.19, 2.8, 4.44], [8.91, 10.81, 3.36], [3.4, 10.35, 5.9], [3.52, 7.11, 8.73], [8.16, 2.65, 11.45], [8.09, 8.16, 2.11]]}}, "density": {"method": "The volume that VASP's r²SCAN+rVV10 gave after the learned potential's quench.", "known_error": "It was 4% from the measured density (root mean square) in 45 oxide glasses and dense films.", "g_per_cm3": 6.48}, "thermal_conductivity": {"method": "Calculated by the harmonic theory of Allen and Feldman, in r²SCAN+rVV10 without spin, by our plane-wave PAW DFT code. That relaxed the cell's atoms again at its volume, to 0.003 eV/Å, and found its force constants by perturbation theory, at 500 eV and Γ. They were interpolated to 4×4×4 wavevectors, with the long-ranged forces of the Born charges. A mode's diffusivity sums its couplings to the others by the heat flux, and we gave that sum's delta function a Gaussian's standard deviation of 0.99 meV, which is four spacings of the lower half of the modes. The modes have Bose–Einstein statistics, and the structure is frozen at every temperature. Anharmonicity, the long free paths of sound waves, any electrons' heat and a film's interfaces are left out.", "known_error": "It usually reads low, and it failed its check on films. For about 55 bulk oxide glasses at room temperature, it gave a median 0.8 of the measured value, and 0.65 to 1.1 for eight in ten. About a quarter of those were measured as diffusivities, which we multiplied by our own heat capacities. For 19 oxide and nitride films the median was 0.8 too, but that range was 0.5 to 1.6, and it predicted the changes between one laboratory's films no better than assuming none. In–Zn and In–Ga–Zn oxides read 0.45 to 0.75, and no oxide of Hf or Zr could be checked. Other temperatures are nearly unchecked, and the cold values can be much lower still, as Si₃N₄'s was at 100 K.", "at_300_k_w_per_m_k": 0.433, "along_x_y_and_z_at_300_k_w_per_m_k": [0.401, 0.432, 0.465], "by_temperature_w_per_m_k": {"100 K": 0.259, "150 K": 0.327, "200 K": 0.374, "250 K": 0.408, "300 K": 0.433, "400 K": 0.466, "500 K": 0.485, "600 K": 0.498}}, "dielectric_response": {"method": "Perturbation theory in r²SCAN+rVV10 by our DFT code, on a shifted 2×2×2 mesh, with the ions' part from the harmonic modes at Γ. One soft mode can dominate that part in a cell.", "known_error": "These weren't themselves checked against measurements. In 356 oxide cells both constants were a median 2% above those of a method in VASP, whose static constant erred by about 25% against measured oxides. That one was 1.6 to 1.8 times too high for five of nine films with much La or Zr, and only 0.4 to 0.6 of the four highest measured constants, those of Nb₂O₅, SrTa₂O₆, LaLuO₃ and a bismuth borate.", "electronic_dielectric_constant": 3.9, "static_dielectric_constant": 15.6, "mean_born_charges_e": {"Ba": 2.8, "Bi": 3.79, "O": -2.18, "Si": 3.33}}, "run_times": ["r²SCAN+rVV10 relaxation, perturbation theory with a field and Allen–Feldman sums in our DFT code (100 atoms): 860 s on 16 vCPUs (AMD EPYC)."]}